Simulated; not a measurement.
{"formula": "Hf4CuC2", "space_group": "Cmcm", "property": "optical response and colour of a metal", "method": {"name": "r²SCAN", "program": "dft", "known_error": "In our tests on 21 metals, its reflectance near 633 nm missed the measured one by 4 percentage points in the median, but by 19 to 28 in copper, TiN and AuAl₂, and in an earlier test by 38 in VN."}, "notes": ["The spectrum is that of independent particles, without local fields or spin–orbit coupling. The free electrons' damping isn't calculated, but taken as 0.1 eV. The transitions between bands are smeared by 0.1 eV, and their lifetimes, which would smooth peaks and dips, are left out.", "A reflectance is a flat surface's at normal incidence, and the colour is that of its mirror reflection in daylight. They and ε are means over polarisations. The film is free-standing and has that mean ε, and the sunlight is AM1.5G. The sphere is far smaller than the wavelength, and a value for a range is a mean over photon energy.", "The lowest plasmon is taken as the first energy at which ε₁ rises through zero with an ε₂ under 2, or under 5 if that zero is sharp. The strongest peak of energy loss can lie far higher. Over 8 eV ε₁ often grazes zero, so the plasmon can be many eV wide, and another zero could have counted. Its energy hasn't been tested against measurement."], "values": {"unscreened_plasma_energy_of_free_electrons_eV": 2.88, "least_unscreened_plasma_energy_over_polarisations_eV": 2.17, "polarisation_of_plasmon_and_onset": "along a", "lowest_plasmon_eV": 19.04, "interband_onset_eV": null, "reflectance_percent": {"450 nm": 38, "550 nm": 40, "633 nm": 46, "650 nm": 48}, "permittivity_at_633_nm": {"ε1": 0.23, "ε2": 13}, "interband_ε2": {"0.5 eV": 48, "0.75 eV": 31, "1 eV": 25, "1.25 eV": 27, "1.5 eV": 21, "2 eV": 12, "3 eV": 9.5, "5 eV": 8.0}, "colour_CIELAB": {"L*": 70, "a*": 3, "b*": 4, "C*": 5}, "sunlight_absorbed_by_an_opaque_piece_percent": 50, "daylight_through_a_10_nm_film_percent": 37, "width_of_hyperbolic_range_eV": 0.0, "absorption_of_a_small_sphere_in_water_um2_per_um3": {"400 to 700 nm": 18, "700 to 1350 nm": 6.4}, "mean_interband_ε2_from_800_to_2500_nm": 29}, "structure": {"cell": {"a": 3.334, "b": 11.046, "c": 11.67}, "sites": [["Hf", "4a", 0, 0, 0], ["Hf", "4c", 0, 0.4327, 0.25], ["Hf", "8f", 0, 0.2643, 0.6099], ["Cu", "4c", 0, 0.1137, 0.25], ["C", "8f", 0, 0.3639, 0.059]], "relaxed_in": "r²SCAN", "starting_structure": "a calculated one from the Alexandria database"}, "ground_state": {"method": "r²SCAN", "program": "dft", "energy_above_hull_meV_per_atom": 28, "magnetic_order": "none"}, "notes_on_the_results": {"notes": ["The free electrons' plasma energy is 2.88 eV (3.9 along a, 2.2 along b and 2.2 along c). The plasmon is given for light polarised along a, where the crystal conducts best. That polarisation's ε₁ first rises through zero at 1.10 eV, but with an ε₂ of 20 that is too damped to count as a plasmon. The lowest zero that is sharp, or has little loss, is the plasmon at 19.04 eV.", "For light polarised along a, the ε₂ of the transitions between bands is already over 1 at 0.3 eV, the lowest energy that is looked at, so no onset is given. A clear window, in which it stays under 1 just above the plasmon, is looked for only where the plasmon lies under 5 eV.", "At 633 nm, by axis, ε is −0.67 + 12i along a, −0.88 + 12i along b and 2.2 + 15i along c.", "The absorption of a small sphere of it in water has no strong, clear peak between 0.5 and 5 eV, but rises to 41 μm² per μm³ by 5 eV. The sphere's plasmon needs ε₁ near −3.5 and a small ε₂.", "From 7.15 eV to 8 eV, the highest that is looked at, ε₁ is negative for one polarisation and positive for another, and that is the widest of several such stretches. But to count as hyperbolic it has to be larger in size than ε₂ in both, and no such range is 0.05 eV wide. Within that stretch it comes nearest at 7.61 eV, where ε is 0.57 + 6.9i along a, −0.50 + 6.5i along b and 0.39 + 7.3i along c."]}, "run_times": {"this_property": ["r²SCAN single point with independent-particle optics (14 atoms, 324 k-points, 240 bands, k·p interpolation between the k-points): 6.3 min on 4 vCPUs (Intel Xeon)."]}}